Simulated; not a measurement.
{"formula": "SrYNiTe3", "space_group": "C2/m", "property": "altermagnetism and spin splitting", "method": {"name": "r²SCAN+rVV10", "program": "dft", "known_error": "Its classing of a given order agreed with a second analysis for all 137 antiferromagnets in our tests, so it is as sure as the calculated order and structure."}, "notes": ["The values leave out spin–orbit coupling.", "The remaining notes are on the crystal's structure and ground state.", "r²SCAN+rVV10 can give a metal moments that are too large, or that the real one lacks, and can choose the wrong order."], "structure": {"cell": {"a": 14.426, "b": 4.3, "c": 11.237, "beta": 92.9}, "sites": [["Sr", "4i", 0.2476, 0, 0.2631], ["Y", "2a", 0, 0, 0], ["Y", "2c", 0, 0, 0.5], ["Ni", "4i", 0.4748, 0, 0.7578], ["Te", "4i", 0.0779, 0, 0.7538], ["Te", "4i", 0.3585, 0, 0.9256], ["Te", "4i", 0.3615, 0, 0.566]], "relaxed_in": "r²SCAN+rVV10", "starting_structure": "a calculated one from the Alexandria database"}, "values": {"is_altermagnet": false, "largest_spin_moment_within_a_sphere_μB": 0.81}, "ground_state": {"method": "r²SCAN+rVV10", "program": "dft", "energy_above_hull_meV_per_atom": 92, "magnetic_order": "antiferromagnetic"}, "notes_on_the_results": {"notes": ["In the calculated order, spins are parallel out to 5.46 Å, and opposed in all of the Ni–Ni pairs at 5.87 Å and in none at 6.95 Å. The real crystal's pattern can be another.", "It isn't an altermagnet, since a translation takes one spin's atoms to the other's, which makes the two spins' bands the same at every k-point. None of the orders that were searched is one.", "The remaining notes are on the crystal's structure and ground state.", "The crystal's relaxation began in space group Cmcm with 12 atoms in the primitive cell, and didn't keep that symmetry."]}}